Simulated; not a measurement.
{"formula": "C18H20Cd2N10O12", "space_group": "P-1", "property": "band gap under pressure", "method": {"name": "r²SCAN+rVV10, from cells of slightly less and more volume with the shape and atoms relaxed, at 0 K", "program": "dft", "known_error": "In our tests of r²SCAN on nine mostly stiff crystals without moments, the gap's dE/d ln V was on average 1.0 eV from the measured one and its dE/dP 7 meV per GPa, though a soft crystal's error per GPa can be many times that."}, "notes": ["The remaining notes are on the crystal's structure and ground state.", "The gap in r²SCAN+rVV10 is typically 20 to 30% too narrow, by our tests."], "caution": "Some of these results are doubtful; see the notes after them.", "structure": {"cell": {"a": 6.894, "b": 8.37, "c": 10.629, "alpha": 81.96, "beta": 86.19, "gamma": 73.56}, "sites": [["Cd", "1a", 0, 0, 0], ["Cd", "1b", 0, 0, 0.5], ["C", "2i", 0.0849, 0.3119, 0.1332], ["C", "2i", 0.1994, 0.3122, 0.4489], ["C", "2i", 0.2807, 0.9155, 0.7603], ["C", "2i", 0.2915, 0.2417, 0.9806], ["C", "2i", 0.3445, 0.3933, 0.402], ["C", "2i", 0.3837, 0.0749, 0.3635], ["C", "2i", 0.4078, 0.8926, 0.3501], ["C", "2i", 0.4255, 0.4935, 0.9523], ["C", "2i", 0.472, 0.8425, 0.6844], ["O", "2i", 0.117, 0.959, 0.7031], ["O", "2i", 0.1566, 0.7709, 0.1506], ["O", "2i", 0.2034, 0.5057, 0.6695], ["O", "2i", 0.2693, 0.8279, 0.3971], ["O", "2i", 0.2975, 0.9099, 0.8777], ["O", "2i", 0.4339, 0.1797, 0.7054], ["N", "2i", 0.1548, 0.1894, 0.057], ["N", "2i", 0.1701, 0.4358, 0.108], ["N", "2i", 0.2212, 0.1554, 0.4288], ["N", "2i", 0.3013, 0.3885, 0.0102], ["N", "2i", 0.4938, 0.6842, 0.6635], ["H", "2i", 0.0285, 0.688, 0.7921], ["H", "2i", 0.0678, 0.3721, 0.5035], ["H", "2i", 0.1534, 0.7931, 0.2381], ["H", "2i", 0.1359, 0.6598, 0.1513], ["H", "2i", 0.2892, 0.3902, 0.6843], ["H", "2i", 0.298, 0.5735, 0.6699], ["H", "2i", 0.331, 0.5213, 0.4186], ["H", "2i", 0.3282, 0.618, 0.9203], ["H", "2i", 0.3794, 0.1794, 0.9045], ["H", "2i", 0.495, 0.5641, 0.129]], "relaxed_in": "r²SCAN+rVV10", "starting_structure": "a measured one from the Crystallography Open Database"}, "values": {"gap_slope_with_pressure_meV_per_GPa": null, "gap_slope_with_log_volume_eV": null, "least_direct_gap_slope_with_log_volume_eV": 0.64, "hydrostatic_bulk_modulus_GPa": 23.5}, "ground_state": {"method": "r²SCAN+rVV10", "program": "dft", "energy_above_hull_meV_per_atom": 197, "band_gap_eV": 2.91, "magnetic_order": "none"}, "notes_on_the_results": {"notes": ["With 2% less and more volume (steps of 0.02 in ln V), and the shape and atoms relaxed, the pressure changes by +0.51 and −0.43 GPa, which is a bulk modulus of 23.5 GPa. Each 1% of volume changes a by 0.27%, b by 0.21% and c by 0.37%, and the angles too.", "The r²SCAN+rVV10 gap changes by −22 meV when squeezed and by +12 meV when stretched. Those make no single slope, as the bottom of the conduction bands moves to another k-point when stretched. The squeezed side alone gives a dE/d ln V of 1.10 eV and the stretched side 0.61, and neither counts as a result.", "The least direct gap changes by −16 meV when squeezed and by +9 meV when stretched, so its dE/d ln V is 0.64 eV and its dE/dP is −27.3 meV per GPa. The two sides differ, so that slope is rough.", "A slope of under 1 eV in the volume is within the method's error, so even its sign is unsure.", "The remaining notes are on the crystal's structure and ground state.", "Its volume ends 5% smaller than in the measured structure from which it began."]}, "run_times": {"this_property": ["r²SCAN+rVV10 relaxation in a fixed cell, 11 runs (62 atoms, 72 k-points): from 32 s (1 step) to 2.3 min (11 steps) on 16 vCPUs, summing to 18 min.", "r²SCAN+rVV10 single point with band energies, 3 runs (62 atoms, 18 k-points): from 19 s (bands at 38 k-points) to 21 s (bands at 39 k-points) on 16 vCPUs (AMD EPYC), summing to 60 s.", "Together these used 5.1 vCPU-hours."]}}